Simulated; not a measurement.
{"formula": "NaCuO2", "space_group": "C2/m", "property": "effective masses", "method": {"name": "r²SCAN without spin–orbit coupling or phonons, as the bare bands' conductivity masses, averaged over each edge's carriers at 300 K", "program": "The DFT code and BoltzTraP2 26.3.1"}, "notes": ["A carrier's mass is the harmonic mean over directions.", "The distance to the next band is the least at one k-point, among the states within 0.1 eV of the edge.", "Coordinates of k are in the reciprocal axes of the conventional cell.", "The remaining notes are on the crystal's structure and ground state.", "In our tests on oxides and fluorides of Cu or Ag that is beyond divalent, the gap in r²SCAN was typically 45 to 65% narrower than HSE06's, which may itself be too wide."], "caution": "Some of these results are doubtful; see the notes after them.", "structure": {"cell": {"a": 6.387, "b": 2.729, "c": 6.167, "beta": 122.13}, "sites": [["Na", "2a", 0, 0, 0], ["Cu", "2d", 0, 0.5, 0.5], ["O", "4i", 0.1589, 0, 0.727]], "relaxed_in": "r²SCAN", "starting_structure": "a measured one from the Crystallography Open Database"}, "values": {"electron_mass_mₑ": 0.92, "electron_masses_by_direction_mₑ": {"along b": 0.52, "at 6° from the normal to the ab plane": 0.85, "at 6° from a": 5.8}, "electron_density_of_states_mass_mₑ": 2.0, "effective_density_of_conduction_states_at_300_K_per_cm3": 7.3e+19, "conduction_bottom_at": "near k = (0, 0.28, 0.5)", "distance_to_the_next_conduction_band_eV": "over 5", "hole_mass_mₑ": 3.1, "hole_masses_by_direction_mₑ": {"along b": 1.8, "at 5° from a": 2.8, "at 5° from the normal to the ab plane": 19}, "hole_density_of_states_mass_mₑ": 5.5, "effective_density_of_valence_states_at_300_K_per_cm3": 3.2e+20, "valence_top_at": "zone-boundary point k = (0, 0, 0.5)", "distance_to_the_next_valence_band_eV": 0.88}, "ground_state": {"method": "r²SCAN", "program": "dft", "energy_above_hull_meV_per_atom": 0, "magnetic_order": "none"}, "notes_on_the_results": {"notes": ["Electrons, whose edge lies at a point near k = (0, 0.28, 0.5): 0.52 mₑ along b, 0.85 at 6° from the normal to the ab plane and 5.82 at 6° from a, with a harmonic mean of 0.92. Their density-of-states mass, with all bands and valleys, is 2.03 mₑ. At the edge's own wavevector, the next band lies 6.75 eV higher. Among the states within 0.1 eV of the edge, that vertical distance falls to about 6.28 eV.", "The gap of these bands, 0.86 eV, is well under HSE06's with spin–orbit coupling, 2.52, but HSE06 can overstate the gaps of such compounds, so either may be the nearer."], "on_the_method": {"known_error": "We have no test on bands as narrow as its holes', whose masses depend strongly on the functional, and whose real carriers often hop as small polarons."}}, "run_times": {"this_property": ["r²SCAN single point with band energies, 6 runs (4 atoms, 480 k-points): from 5 s (bands at 230 k-points) to 9 s (bands at 320 k-points) on 4 vCPUs, summing to 45 s.", "BoltzTraP2, band interpolation and Boltzmann transport (4 atoms, 2 bands, 846 irreducible k-points): 23 s on 4 vCPUs (AMD EPYC).", "Together these used 4.5 vCPU-minutes."]}}